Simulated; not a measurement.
{"formula": "ZrOSe", "space_group": "P2_13", "property": "Seebeck coefficient against doping and temperature", "of": {"carriers": "holes"}, "method": {"name": "Boltzmann equation at a constant relaxation time, on r²SCAN's bands with spin–orbit coupling", "program": "The DFT code and BoltzTraP2 26.3.1", "known_error": "In our only tests with gaps over 1 eV in r²SCAN, on three oxides and TiCoSb, whose gaps reach 2.2 eV, it fell short of all 14 measured coefficients, typically by a third."}, "notes": ["BoltzTraP2 interpolated the bands from 93 k-points that symmetry leaves distinct, and misses further points near the edges by about 2 meV.", "Each mass is that of one parabolic band with as many holes and the same conductivity or Seebeck coefficient.", "While one sign of carrier conducts, the coefficient depends on how the relaxation time changes with energy, and not on its length. The second set of values has scattering in proportion to the density of states, which in doped crystals missed measurements by more, nearly always falling short, and sometimes had the wrong sign.", "The highest power factor is sought among the dopings of 10¹⁷ to 10²¹ per cm³ that give the coefficient the carriers' own sign, and leave the Fermi level within 0.5 eV of the gap.", "Doping only moves the Fermi level in the static crystal's bands, which is crude at 10²¹ per cm³. Phonon drag and polarons are left out, and whether the crystal can be so doped or so heated isn't calculated.", "The remaining notes are on the crystal's structure and ground state.", "The gap in r²SCAN is typically 20 to 30% too narrow, by our tests."], "structure": {"cell": {"a": 5.845}, "sites": [["Zr", "4a", 0.0779, 0.0779, 0.0779], ["O", "4a", 0.6504, 0.6504, 0.6504], ["Se", "4a", 0.3413, 0.3413, 0.3413]], "relaxed_in": "r²SCAN", "starting_structure": "a calculated one from the Materials Project"}, "values": {"net_doping_per_cm3": [1e+18, 1e+19, 1e+20, 1e+21], "seebeck_coefficient_microvolt_per_K": {"300 K": [522, 326, 146, 42], "600 K": [616, 419, 228, 85], "900 K": [676, 478, 284, 122]}, "seebeck_coefficient_with_scattering_by_density_of_states_microvolt_per_K": {"300 K": [468, 273, 102, 11], "600 K": [557, 360, 170, 30], "900 K": [609, 411, 217, 54]}, "conductivity_over_relaxation_time_1e18_per_ohm_m_s": {"300 K": [0.031, 0.31, 3.0, 22], "600 K": [0.028, 0.28, 2.7, 21], "900 K": [0.025, 0.25, 2.4, 20]}, "fermi_level_below_the_valence_band_top_eV": {"300 K": [-0.09, -0.03, 0.05, 0.24], "600 K": [-0.24, -0.12, 0.01, 0.23], "900 K": [-0.42, -0.24, -0.05, 0.2]}, "conductivity_mass_in_electron_masses": {"300 K": [0.91, 0.91, 0.95, 1.3], "600 K": [1.0, 1.0, 1.0, 1.3], "900 K": [1.1, 1.1, 1.2, 1.4]}, "seebeck_mass_in_electron_masses": {"300 K": [1.3, 1.3, 1.3, 1.4], "600 K": [1.3, 1.3, 1.3, 1.5], "900 K": [1.4, 1.4, 1.4, 1.5]}, "highest_power_factor_over_relaxation_time_1e10_W_per_m_K2_s": {"300 K": 6.4, "600 K": 17, "900 K": 30}, "doping_at_that_power_factor_per_cm3": {"300 K": 1e+20, "600 K": 3e+20, "900 K": 7e+20}, "seebeck_coefficient_at_that_power_factor_microvolt_per_K": {"300 K": 138, "600 K": 140, "900 K": 139}, "gap_of_these_bands_eV": 2.23}, "ground_state": {"method": "r²SCAN", "program": "dft", "energy_above_hull_meV_per_atom": 34, "magnetic_order": "none"}, "notes_on_the_results": {"notes": ["The bands have a gap of 2.23 eV, against a gap of 2.36 eV without spin–orbit coupling.", "Within 0.3 eV of their top, the valence bands have maxima at Γ (one valley, shared by 2 bands).", "The remaining notes are on the crystal's structure and ground state.", "An estimate puts this formula's other structure higher. It rests on a stored DFT result in the DFT code's r²SCAN+rVV10, shifted by a fit to the scale of the DFT code's r²SCAN. Only the shift depends on a structure that a learned potential relaxed."]}, "run_times": {"this_property": ["r²SCAN+SOC single point with band energies, 3 runs (12 atoms, 54 k-points): from 12 s (bands at 34 k-points) to 17 s (bands at 77 k-points) on 16 vCPUs, summing to 45 s.", "BoltzTraP2, band interpolation and Boltzmann transport (12 atoms, 24 bands, 93 irreducible k-points): 11 s on 4 vCPUs (Intel Xeon).", "BoltzTraP2, band interpolation and search for valleys (12 atoms, 24 bands, 93 irreducible k-points): 2 s on 4 vCPUs (Intel Xeon).", "Together these used 13 vCPU-minutes."]}}